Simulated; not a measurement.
{"formula": "YAu2ZnGa", "space_group": "I-4m2", "property": "optical response and colour of a metal", "method": {"name": "r²SCAN", "program": "dft", "known_error": "In our tests on 21 metals, its reflectance near 633 nm missed the measured one by 4 percentage points in the median, but by 19 to 28 in copper, TiN and AuAl₂, and in an earlier test by 38 in VN."}, "notes": ["The spectrum is that of independent particles, without local fields or spin–orbit coupling. The free electrons' damping isn't calculated, but taken as 0.1 eV. The transitions between bands are smeared by 0.1 eV, and their lifetimes, which would smooth peaks and dips, are left out.", "A reflectance is a flat surface's at normal incidence, and the colour is that of its mirror reflection in daylight. They and ε are means over polarisations. The film is free-standing and has that mean ε, and the sunlight is AM1.5G. The sphere is far smaller than the wavelength, and a value for a range is a mean over photon energy.", "r²SCAN puts the filled d bands of Au too high, so any transitions from them begin too low, in a true metal by some tenths of an eV.", "The lowest plasmon is taken as the first energy at which ε₁ rises through zero with an ε₂ under 2, or under 5 if that zero is sharp. The strongest peak of energy loss can lie far higher. Over 8 eV ε₁ often grazes zero, so the plasmon can be many eV wide, and another zero could have counted. Its energy hasn't been tested against measurement."], "values": {"unscreened_plasma_energy_of_free_electrons_eV": 6.35, "least_unscreened_plasma_energy_over_polarisations_eV": 5.23, "polarisation_of_plasmon_and_onset": "across c", "lowest_plasmon_eV": 12.34, "interband_onset_eV": null, "reflectance_percent": {"450 nm": 49, "550 nm": 54, "633 nm": 66, "650 nm": 66}, "permittivity_at_633_nm": {"ε1": -8.4, "ε2": 12}, "interband_ε2": {"0.5 eV": 90, "0.75 eV": 36, "1 eV": 19, "1.25 eV": 13, "1.5 eV": 13, "2 eV": 11, "3 eV": 12, "5 eV": 6.5}, "plasmonic_quality_−ε1/ε2_at_633_nm": 0.7, "colour_CIELAB": {"L*": 80, "a*": 6, "b*": 6, "C*": 9}, "sunlight_absorbed_by_an_opaque_piece_percent": 32, "daylight_through_a_10_nm_film_percent": 37, "width_of_hyperbolic_range_eV": 0.0, "absorption_of_a_small_sphere_in_water_um2_per_um3": {"400 to 700 nm": 21, "700 to 1350 nm": 5.1}, "mean_interband_ε2_from_800_to_2500_nm": 28}, "structure": {"cell": {"a": 3.948, "c": 12.489}, "sites": [["Y", "2a", 0, 0, 0], ["Au", "4e", 0, 0, 0.3906], ["Zn", "2c", 0, 0.5, 0.25], ["Ga", "2d", 0, 0.5, 0.75]], "relaxed_in": "r²SCAN", "starting_structure": "a calculated one from the Alexandria database"}, "ground_state": {"method": "r²SCAN", "program": "dft", "energy_above_hull_meV_per_atom": 36, "magnetic_order": "none"}, "notes_on_the_results": {"notes": ["The free electrons' plasma energy is 6.35 eV (6.8 across c and 5.2 along c). The plasmon is given for light polarised across c, where the crystal conducts best. That polarisation's ε₁ first rises through zero at 4.18 eV, but with an ε₂ of 6.1 that is too damped to count as a plasmon. The lowest zero that is sharp, or has little loss, is the plasmon at 12.34 eV.", "Up to 8 eV, the mean ε₂ of the transitions between bands has a local peak of 13 at 2.8 eV. For light polarised across c, the ε₂ of the transitions between bands is already over 1 at 0.3 eV, the lowest energy that is looked at, so no onset is given. A clear window, in which it stays under 1 just above the plasmon, is looked for only where the plasmon lies under 5 eV.", "At 633 nm, by axis, ε is −12 + 9.7i across c and −0.82 + 17i along c. Depending on the polarisation, it reflects 73% across c and 52% along c, a contrast of 21 points.", "The absorption of a small sphere of it in water has no strong, clear peak between 0.5 and 5 eV, but rises to 76 μm² per μm³ by 5 eV. The sphere's plasmon needs ε₁ near −3.5 and a small ε₂.", "From 2.07 eV to 2.97 eV, ε₁ is negative for one polarisation and positive for another, and that is the widest of several such stretches. But to count as hyperbolic it has to be larger in size than ε₂ in both, and no such range is 0.05 eV wide. Within that stretch it comes nearest at 2.24 eV, where ε is −6.1 + 8.2i across c and 4.7 + 15i along c."]}, "run_times": {"this_property": ["r²SCAN single point with independent-particle optics (5 atoms, 800 k-points, 400-point k-mesh for the optics, 73 bands, k·p interpolation between the k-points): 54 s on 4 vCPUs (AMD EPYC)."]}}